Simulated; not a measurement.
{"formula": "Cr3Se2S2", "space_group": "C2/m", "property": "electric field gradients and quadrupole couplings", "method": {"name": "r²SCAN", "program": "dft", "known_error": "In our tests on 74 crystals, none a known magnet or with a U, 83 quadrupole couplings lay typically 10% from the measured ones, but small ones can be far off, and in four salts with nearly degenerate d orbitals Fe's Mössbauer splittings were mostly 1.6 to 3 times too large."}, "notes": ["The gradients are for atoms at rest. Vzz is the tensor's principal value of largest size. A coupling is the size of eQVzz/h, for the isotope's tabulated quadrupole moment Q (Stone, IAEA, INDC(NDS)-0833, 2021). A site's number counts its element's sites in the structure's order.", "The gradients are those of the magnetic state, whose order, uneven filling of the orbitals or slight distortion can give a site a gradient or an asymmetry that the structure's symmetry forbids. Where it makes a site's atoms differ, the largest is given. An NQR line leaves out the hyperfine field of that order, which would split it.", "The remaining notes are on the crystal's structure and ground state.", "Without a U, r²SCAN can turn an insulating sulfide or selenide with moments into a metal, as r²SCAN did GaV₄S₈ in our tests, though most such metals had no gap in HSE06 either.", "r²SCAN can give a metal moments that are too large, or that the real one lacks, and can choose the wrong order.", "r²SCAN's large moments on Cr made several metals' volumes over 5% too large in our tests."], "caution": "Some of these results are doubtful; see the notes after them.", "values": {"sites": {"Cr1": {"Vzz_1e21_V_per_m2": -1.79, "asymmetry": 0.42, "isotope": "53Cr", "quadrupole_coupling_size_MHz": 6.5, "highest_NQR_line_MHz": 3.34}, "Cr2": {"Vzz_1e21_V_per_m2": 0.5, "asymmetry": 0.79, "isotope": "53Cr", "quadrupole_coupling_size_MHz": 1.8, "highest_NQR_line_MHz": 0.989}, "Se": {"Vzz_1e21_V_per_m2": 5.12, "asymmetry": 0.06}, "S": {"Vzz_1e21_V_per_m2": -2.93, "asymmetry": 0.36, "Vzz_axis": "at 57° to its shortest bond (to Cr)", "isotope": "33S", "quadrupole_coupling_size_MHz": 4.92, "highest_NQR_line_MHz": 2.51}}}, "structure": {"cell": {"a": 12.873, "b": 3.54, "c": 6.263, "beta": 115.18}, "sites": [["Cr", "2a", 0, 0, 0], ["Cr", "4i", 0.2613, 0, 0.2671], ["Se", "4i", 0.1223, 0, 0.4565], ["S", "4i", 0.364, 0, 0.0121]], "relaxed_in": "r²SCAN", "starting_structure": "a calculated one from the Open Quantum Materials Database"}, "ground_state": {"method": "r²SCAN", "program": "dft", "energy_above_hull_meV_per_atom": 16, "magnetic_order": "ferromagnetic"}, "notes_on_the_results": {"notes": ["By Löwdin's projections, S's p orbital along the axis of Vzz holds 1.64 electrons, and the two across it 1.58 each on average. These counts move charge from anions to cations, so they compare only between sites with like neighbours, and to about 0.03 electron. In our tests an imbalance of under 0.2 electron followed the gradient poorly.", "At Cr1, Cr2 and Se, a coarser mesh of k-points may change the gradient by up to a quarter, or by 0.04 × 10²¹ V/m² where it is small.", "The remaining notes are on the crystal's structure and ground state.", "Another structure of this formula, one from Alexandria in space group C2/m too but with its atoms arranged differently, lies 16 meV per atom below the crystal."]}, "run_times": {"this_property": ["r²SCAN single point with electric field gradients, 2 runs (7 atoms, spin-polarised): 56 s (1,536 k-points) and 2.4 min (3,456 k-points) on 16 vCPUs (AMD EPYC).", "r²SCAN single point (7 atoms, 768 k-points, spin-polarised): 37 s on 16 vCPUs (AMD EPYC).", "Together these used 64 vCPU-minutes."]}}